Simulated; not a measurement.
{"formula": "Cu2ZnSiSe2S2", "space_group": "C2", "property": "surface energy and band edges", "of": {"face": "(0 0 1)", "termination": "half a plane of Zn, with Se at 0.66 Å beneath it as cut"}, "method": {"name": "r²SCAN on a slab, with HSE06 for the band edges that are marked so", "program": "dft", "known_error": "In our tests on ten faces, ionisation energies were on average 0.4 eV off in HSE06 and 0.8 in r²SCAN, and up to 1.1 and 1.7 too low (MgO), and seven faces' affinities 0.3 and 0.4 eV off on average, and up to 0.9 and 1.2; the surface energy is untested."}, "notes": ["The cut leaves half of one plane on each side, and a face that ends in a whole plane can have very different values.", "The cut breaks 6.2 Cu–Se (2.42 Å), 3.1 Zn–S (2.37 Å) and 3.1 Zn–Se (2.47 Å) bonds per nm², for the two new faces together.", "The slab is bare and stoichiometric. A learned potential (PET-OMat) chose its cut and starting positions, from which r²SCAN relaxed it, with its middle held. A reconstruction may have been missed.", "The remaining notes are on the crystal's structure and ground state.", "r²SCAN puts Cu's and Ag's filled d levels too high, so such a compound's gap is typically 0.6 to 1.1 eV too narrow, and can close."], "caution": "Some of these results are doubtful; see the notes after them.", "values": {"surface_energy_J_per_m2": 0.6, "ionisation_energy_eV": 5.13, "electron_affinity_eV": 3.89, "ionisation_energy_hse06_eV": 5.74, "electron_affinity_hse06_eV": 3.68, "gap_at_face_eV": 1.24, "tensile_surface_stress_averaged_over_directions_N_per_m": -0.1, "outer_atoms_move_out_from_slab_middle_A": {"Zn": -1.39}}, "structure": {"cell": {"a": 12.006, "b": 5.363, "c": 5.373, "beta": 116.04}, "sites": [["Cu", "4c", 0.2502, 0, 0.2811], ["Zn", "2a", 0, 0.4911, 0], ["Si", "2b", 0, 0.0148, 0.5], ["Se", "4c", 0.1277, 0.7682, 0.8631], ["S", "4c", 0.1204, 0.2381, 0.3859]], "relaxed_in": "r²SCAN", "starting_structure": "a calculated one from the Open Quantum Materials Database", "slab": {"atoms": 80, "thickness_A": 24.1, "surface_cell": {"a": 5.36, "b": 12.01, "gamma": 90.0}}}, "ground_state": {"method": "r²SCAN", "program": "dft", "energy_above_hull_meV_per_atom": 10, "magnetic_order": "none"}, "notes_on_the_results": {"notes": ["Relaxing moves Zn atoms by up to 1.4 Å, so the values are of a face that has rearranged, and may no longer end as it was cut.", "Another cut of this face gives 0.53 J/m², as the mean of its two sides."]}, "run_times": {"this_property": ["The learned potential PET-OMat, first guess at the structure, which DFT may not use (8 atoms): 8 s on 4 vCPUs (Intel Xeon).", "The learned potential PET-OMat, screening and relaxations of candidate slabs, 3 runs (at most 128 atoms): from 81 s (1 face) to 2.9 min (15 faces) on 16 vCPUs, summing to 6.0 min.", "r²SCAN relaxation in a fixed cell (24 atoms, 9 k-points, cell with vacuum, 4 steps): 24 s on 4 vCPUs (AMD EPYC 9R45).", "r²SCAN single point, 2 runs: 31 s (8 atoms, 80 k-points) and 62 s (24 atoms, 16 k-points, cell with vacuum) on 4 vCPUs (Intel Xeon).", "r²SCAN relaxation in a fixed cell, 9 runs (cell with vacuum): from 20 s (32 atoms, 9 k-points, 4 steps) to 3.1 min (80 atoms, 12 k-points, 7 steps) on 16 vCPUs (AMD EPYC), summing to 11 min.", "r²SCAN single point, 21 runs: from 14 s (32 atoms, 16 k-points, cell with vacuum) to 9.1 min (80 atoms, 54 k-points, cell with vacuum) on 16 vCPUs (AMD EPYC), summing to 41 min.", "r²SCAN single point, 7 runs: from 11 s (16 atoms, 40 k-points) to 60 s (16 atoms, 105 k-points) on 4 vCPUs (AMD EPYC), summing to 3.3 min.", "r²SCAN single point with band energies, 5 runs (cell with vacuum): from 44 s (32 atoms, 16 k-points, bands at 28 k-points) to 3.6 min (80 atoms, 8 k-points, bands at 18 k-points) on 16 vCPUs (AMD EPYC), summing to 14 min.", "r²SCAN single point with band energies, 2 runs (8 atoms, bands at 1 k-point): 10 s (48 k-points) and 16 s (5×5×5 k-mesh) on 4 vCPUs (AMD EPYC).", "HSE06 single point with band energies (8 atoms, 5×5×5 k-mesh, bands at 2 k-points): 45 s on 16 vCPUs (Intel Xeon).", "HSE06 single point, 5 runs (cell with vacuum): from 42 s (24 atoms, 9 k-points) to 2.8 min (48 atoms, 6 k-points) on 16 vCPUs (AMD EPYC), summing to 7.2 min.", "Together these used 22 vCPU-hours.", "These runs were for 5 cuts of its faces together."]}}